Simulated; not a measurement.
{"property": "capture of carriers at a defect's level", "host": "3C-SiC", "formula": "SiC", "space_group": "F-43m", "defect": "Mo on a site of Si", "symbol": "Mo_Si", "level": "(+1/0)", "series": ["Capture at the levels of Mo_Si in 3C-SiC", "Capture at the (+1/0) level of Mo_Si in 3C-SiC, alone and with a neighbouring defect", "Capture at the (+1/0) level of defects on a site of Si in 3C-SiC", "Capture at the (+1/0) level of Mo on a group-IV site, in several hosts"], "method": "Every value is calculated by DFT, and not measured, in our plane-wave PAW DFT code. Each is under its method's name: the screened hybrid HSE06; DD-r²SCAN, which is r²SCAN with a share of 1/ε∞ = 0.153 of unscreened exact exchange; the middle-range hybrid HISS; or plain r²SCAN, whose gap is too narrow. The cell has 216 sites, on r²SCAN's lattice, with a shifted 2×2×2 k-mesh and smooth cutoffs centred on 390 eV (HSE06 and HISS) and 450 eV (DD-r²SCAN and r²SCAN). Each charge's start came from a search of many sites, shapes and spins in r²SCAN and HSE06. HSE06 relaxed those starts. To find two states that a downhill path joins, one charge's structure is then given the other charge and relaxed. Each method relaxed both states at those spins, and followed each along the line through the minima, with closed shells kept unpolarised. Lower electronic states were searched for at both minima's structures, and not at the other points. The points take a looser SCF tolerance than the default, which moved a test's energy by under 0.2 meV. Where the carrier leaves its orbital on the defect, the difference of the two curves is extended as a straight line. Levels have Kumagai and Oba's correction (Phys. Rev. B 89, 195205), and count from that method's own band edges. The ions beyond the cell are added, as a second vibration that a point charge displaces, to the relaxation energies, Huang–Rhys factors, light, barriers and cross-sections. Cross-sections follow Alkauskas, Yan and Van de Walle (Phys. Rev. B 90, 075202), on each method's anharmonic curves. All take HSE06's electron–phonon coupling with the bands within 26 meV of the edge, uncorrected for the cell's charge, and a point charge's Sommerfeld factor at HSE06's harmonic mean mass. That analysis is by our own code. There is no spin–orbit coupling, dispersion term, vibrational entropy or narrowing of the gap by vibrations.", "lab_check": {"result": "This kind missed most of the marks that were set before it was compared with measurements. Only its levels passed. The figures are HSE06's, mostly for Si, Ge and GaN, and no gate oxide or silicon nitride was checked.", "levels": "Passed in HSE06 and DD-r²SCAN, and missed in the other two. 55 of 57 were found, and missed by 0.13 eV on average (10% of the gap), and by up to 0.67. DD-r²SCAN's missed by 0.13, HISS's by 0.18 and r²SCAN's by 0.28. Differences within a host missed by 0.14 eV, which is 90% of their mean size, though those over 0.2 eV had the right sign in 93% of pairs. The only three in oxides (Ga₂O₃ and ZnO) were all about 0.4 eV too shallow (34 to 71% of their depth). HSE06's gaps of GaN and AlN are 8% too narrow, and the other hybrids' 5 to 16% too wide. Oxides' gaps may be further off.", "relaxation_energies": "Missed. 20 were too large by 0.17 eV on average (53% of the measured mean), as an offset and not a factor, and the other hybrids' were larger still. In GaN about 0.07 eV of that comes from how the measured ones are defined. Changes within a host were good to 28%, and those over 0.1 eV had the right sign in 96% of pairs. Ten phonon energies were 37% too low, largely as they leave out the ions beyond the cell.", "light": "Missed. All 16 energies were too low, by 0.45 eV on average (17%; DD-r²SCAN's missed by 12% and HISS's by 11%) and by up to 1.3 in ZnO, though changes over 0.2 eV within a host all had the right sign. Ten widths in GaN were within 11% on average, but their order was unreliable.", "cross_sections": "Missed badly. 30 of 44 got a value. The 16 that release under three times their relaxation energy were off by a median factor of 10, and by up to 10⁵. The other 14 were off by a median factor of about 6,000, and by up to 10¹⁰ or more, nearly all too low, as were all 7 at attractive centres.", "barriers": "Missed. The cross-sections' own had a value for only 11, which missed by 0.02 eV on average, or as much as their size. Of the 16 classical barriers on the curves, 8 were under 0.1 eV, and the rest were 0.12 to 2.3 eV. So a high barrier or a small cross-section here doesn't show that the real capture is slow."}, "known_error": "A random sample, of 69 levels of 25 defects, was repeated in HSE06 in a cell about twice as large, at one k-point. In gaps over 2 eV the levels moved by 0.3% of the gap on average, the relaxation energies by 1.5% of their mean and the barriers by 5% of theirs. In narrower gaps those were 1.3%, 7% and 27%, the last mostly in a few cases. Cross-sections typically moved under twofold, but at worst by over 10⁵ (in Ge). By the later, fuller set of those repeats, about one in nine distances between the minima, and one in seven Huang–Rhys factors, moved by 10% or more. Searching 26 crossings in all coordinates changed their barriers by about 20% of their mean, and lowered 5 by over 0.1 eV. In a small cell, VASP's HSE06 repeated 172 sums of the two relaxation energies to 0.3% of their mean in the wider gaps, and to 0.5% in the narrower. In one more it ended in another electronic state, and was 55% higher. A barrier that rests on an extended curve is rough. Searching 47 defects again, with three times the random moves, found a state that was over 0.1 eV lower at 5 of their 154 stable charges (3%), all in oxides.", "definitions": "Q is the mass-weighted distance along the straight line from the higher charge's minimum (x = 0) to the lower's (x = 1). A charge's relaxation energy is its energy at the other's structure above its own minimum. Its phonon energy is from the cell's curvature along Q about that minimum, and its Huang–Rhys factor counts the phonons in its relaxation. A barrier on the curves is the least classical energy at which the two states meet, with the carrier at its band's edge. Tunnelling or a crossing off the line can make a real activation energy far lower, and a repulsive centre's field adds to it. Marcus's is (released − λ)²/4λ, for the mean relaxation energy λ, where the two are within twofold. A capture is inverted if it releases more than the final charge's relaxation energy. Light's energies are vertical ones, between the level and that band's edge. They're given where they lie in the gap and both charges keep the carrier on the defect, and don't show that it glows. A width is at half height, for a Gaussian. It takes one vibration along the line for all those in the cell, and so is narrower than they would give wherever soft and stiff ones both take part. A cross-section is for direct capture by many phonons alone, into one final structure, and is the coefficient over √(3kT/m), with the density-of-states mass. It leaves out capture through excited or hydrogen-like states, other vibrations, Auger capture and light, so a real one can be far larger. The carrier is taken to be in its band, though many oxides trap holes by themselves. A host's atom between the sites, with an empty site beside it, has sometimes just swung aside by about 1 Å, with its bonds whole. A small v is a vacancy.", "band_gap_eV": {"HSE06": 2.23, "DD-r²SCAN": 2.6, "HISS": 2.75, "r²SCAN": 1.72}, "level_above_valence_band_eV": {"HSE06": 1.27, "DD-r²SCAN": 1.32, "HISS": 1.39, "r²SCAN": 0.93}, "distance_between_the_minima_u½Å": {"HSE06": 0.59, "DD-r²SCAN": 0.59, "HISS": 0.61, "r²SCAN": 0.56}, "longest_move_of_an_atom_Å": {"HSE06": 0.05, "DD-r²SCAN": 0.05, "HISS": 0.05, "r²SCAN": 0.05}, "part_of_each_relaxation_energy_from_ions_beyond_the_cell_eV": 0.08, "states": [{"charge": 1, "net_spin_μB": 1, "structure_in_HSE06": "One Mo lies on a 4-fold site of Si, with 4 C at 1.98 Å.", "relaxation_energy_eV": {"HSE06": 0.33, "DD-r²SCAN": 0.33, "HISS": 0.36, "r²SCAN": 0.3}, "phonon_energy_meV": {"HSE06": 78, "DD-r²SCAN": 78, "HISS": 80, "r²SCAN": 77}, "Huang_Rhys_factor": {"HSE06": 3.8, "DD-r²SCAN": 3.9, "HISS": 4.2, "r²SCAN": 3.5}}, {"charge": 0, "net_spin_μB": 2, "structure_in_HSE06": "One Mo lies on a 4-fold site of Si, with 4 C at 2.03 Å.", "relaxation_energy_eV": {"HSE06": 0.33, "DD-r²SCAN": 0.33, "HISS": 0.37, "r²SCAN": 0.3}, "phonon_energy_meV": {"HSE06": 77, "DD-r²SCAN": 78, "HISS": 80, "r²SCAN": 76}, "Huang_Rhys_factor": {"HSE06": 3.8, "DD-r²SCAN": 3.9, "HISS": 4.2, "r²SCAN": 3.5}}], "electron_capture": {"reaction": "Mo_Si(+1) + e⁻ → Mo_Si(0)", "centre": "attractive", "energy_released_eV": {"HSE06": 0.96, "DD-r²SCAN": 1.28, "HISS": 1.36, "r²SCAN": 0.79}, "Marcus's_barrier_eV": {"HSE06": 0.31, "DD-r²SCAN": 0.68, "HISS": 0.68, "r²SCAN": 0.2}, "emitted_light_eV": {"HSE06": 0.64, "DD-r²SCAN": 0.95, "HISS": 1.0, "r²SCAN": 0.49}, "its_width_at_0_K_eV": {"HSE06": 0.4, "DD-r²SCAN": 0.4, "HISS": 0.42, "r²SCAN": 0.38}, "absorbed_light_that_frees_the_carrier_eV": {"HSE06": 1.29, "DD-r²SCAN": 1.62, "HISS": 1.73, "r²SCAN": 1.09}, "doubts_on_the_cross_section": "The coupling along the line is very weak, as it is where symmetry forbids it, so other vibrations, or a band just past the edge, may carry the capture. An attractive centre often captures much faster through its hydrogen-like states.", "direct_multiphonon_cross_section_at_300_K_cm²": {"HSE06": 3.4e-22, "DD-r²SCAN": 1e-23, "HISS": 9.3e-24, "r²SCAN": 1e-21}, "its_range_among_the_hybrids_in_decades": 1.6, "in_HSE06": {"coupling_eV_per_u½Å": 0.0001, "coupling_taken_at": "Mo_Si(+1)", "Sommerfeld_factor_at_300_K": 8.8, "coefficient_at_300_K_cm³_per_s": 7.2e-15, "cross_section_cm²": {"150 K": 5.7e-22, "450 K": 3.3e-22}, "its_activation_energy_near_300_K_eV": -0.01}}, "hole_capture": {"reaction": "Mo_Si(0) + h⁺ → Mo_Si(+1)", "centre": "neutral", "energy_released_eV": {"HSE06": 1.27, "DD-r²SCAN": 1.32, "HISS": 1.39, "r²SCAN": 0.93}, "barrier_rests_on_an_extended_curve_in": "HSE06, DD-r²SCAN, HISS and r²SCAN", "Marcus's_barrier_eV": {"HSE06": 0.68, "DD-r²SCAN": 0.73, "HISS": 0.72, "r²SCAN": 0.34}, "emitted_light_eV": {"HSE06": 0.94, "DD-r²SCAN": 0.99, "HISS": 1.03, "r²SCAN": 0.63}, "its_width_at_0_K_eV": {"HSE06": 0.4, "DD-r²SCAN": 0.4, "HISS": 0.42, "r²SCAN": 0.38}, "absorbed_light_that_frees_the_carrier_eV": {"HSE06": 1.59, "DD-r²SCAN": 1.65, "HISS": 1.76, "r²SCAN": 1.23}, "doubts_on_the_cross_section": "In HSE06 the capture releases over three times its relaxation energy, where one vibration gives far too little, and other routes usually take over. The coupling along the line is very weak, as it is where symmetry forbids it, so other vibrations, or a band just past the edge, may carry the capture.", "direct_multiphonon_cross_section_at_300_K_cm²": {"HSE06": "under 1e-24", "DD-r²SCAN": "under 1e-24", "HISS": "under 1e-24", "r²SCAN": 2.1e-23}, "in_HSE06": {"coupling_eV_per_u½Å": 0.0, "coupling_taken_at": "Mo_Si(+1)", "Sommerfeld_factor_at_300_K": 1.0}}, "agreement_between_methods": {"the_level_lies": {"in the gap's upper half": "HSE06, DD-r²SCAN, HISS and r²SCAN"}, "the_lower_barrier_on_the_curves_is": {"the electron's": "HSE06 and r²SCAN", "neither, within 0.05 eV or both too high": "DD-r²SCAN and HISS"}, "the_electron's_capture_is": {"inverted": "HSE06, DD-r²SCAN, HISS and r²SCAN"}, "the_hole's_capture_is": {"inverted": "HSE06, DD-r²SCAN, HISS and r²SCAN"}, "range_of_λ_among_the_hybrids_as_percent_of_its_mean": 11}, "atoms_in_HSE06": {"orbital_that_takes_the_carrier": "By Löwdin's projections at x = 0.5 and one k-point, which can make like atoms differ, it has 69% on Mo1 (mostly d), and 1% on the half of the atoms that is furthest from the defect.", "bonds_and_near_distances_that_change_most_Å_from_+1_to_0": ["C4–Mo1 1.984 → 2.028", "C3–Mo1 1.984 → 2.028", "C1–Mo1 1.984 → 2.028", "C2–Mo1 1.984 → 2.028", "Si2–C4 1.915 → 1.871", "C3–Si1 1.915 → 1.871"], "columns": "atom | place at x = 0, in Å from the defect's middle | move to x = 1, in Å | moments at x = 0 and 1, in μB | Bader charges likewise", "nearest_atoms": ["Mo1 | 0.00 0.00 0.00 | 0.00 0.00 0.00 | 0.75 1.50 | 1.65 1.47", "C1 | -1.14 -1.13 1.17 | -0.04 -0.04 0.00 | 0.02 0.03 | -2.40 -2.51", "C2 | 1.14 -1.13 -1.17 | 0.04 -0.04 0.00 | 0.02 0.03 | -2.40 -2.51", "C3 | 1.14 1.13 1.17 | 0.04 0.04 0.00 | 0.02 0.03 | -2.40 -2.51", "C4 | -1.14 1.13 -1.17 | -0.04 0.04 0.00 | 0.02 0.03 | -2.40 -2.51", "Si1 | 2.20 2.20 -0.01 | 0.00 0.00 0.01 | 0.00 0.02 | 2.84 2.85", "Si2 | -2.20 2.20 0.01 | 0.00 0.00 -0.01 | 0.00 0.02 | 2.84 2.85"]}, "curves_in_HSE06": {"columns": "x | Q in u½Å | the cell's energy in eV above its own minimum, of Mo_Si(+1) | of Mo_Si(0). Brackets mark a point that the curve leaves out, as one charge's electrons are changing their state there or before it, and a dash one that wasn't obtained.", "points": ["-3.18 | -1.87 | 2.604 | –", "-2.35 | -1.38 | 1.403 | (2.625)", "-1.54 | -0.91 | 0.603 | 1.575", "-0.75 | -0.44 | 0.142 | 0.749", "0.00 | 0.00 | 0.000 | 0.245", "0.25 | 0.15 | 0.016 | 0.138", "0.50 | 0.29 | 0.062 | 0.061", "0.75 | 0.44 | 0.139 | 0.015", "1.00 | 0.59 | 0.246 | 0.000", "1.75 | 1.03 | (0.694) | 0.141", "2.56 | 1.50 | – | 0.601", "3.38 | 1.98 | – | 1.402", "4.23 | 2.49 | – | 2.602"]}, "host_crystal": {"primitive_cell_Å": ["2.1783 -2.1783 0.0000", "-2.1783 0.0000 -2.1783", "2.1783 2.1783 0.0000"], "supercell_matrix": [[-3, 0, 3], [-3, 0, -3], [-3, -6, -3]], "nearest_image_Å": 13.1, "means_over_directions_in_r²SCAN": {"optical_permittivity": 6.55, "static_permittivity": 9.86, "mean_longitudinal_optical_phonon_meV": 121}, "masses_of_one_band_and_valley_in_HSE06": {"electron": {"density_of_states": 0.32, "harmonic_mean": 0.28}, "hole": {"density_of_states": 1.7, "harmonic_mean": 0.46}}}, "run_times": ["HSE06 relaxation and search for lower electronic states in our DFT code, 3 runs (216 atoms): 33 to 73 s each on one H100.", "HSE06 in our DFT code: both charges' relaxations, the points of both curves, and the searches for lower electronic states (216 atoms): 410 s on one H100.", "HSE06 relaxation of the perfect supercell, and band edges in the primitive cell, in our DFT code (216 atoms): 14 s on one H200.", "HSE06 electron–phonon couplings with the band edges in our DFT code (216 atoms): 120 s on one H100.", "DD-r²SCAN in our DFT code: both charges' relaxations, the points of both curves, and the searches for lower electronic states (216 atoms): 475 s on one H100.", "DD-r²SCAN relaxation of the perfect supercell, and band edges in the primitive cell, in our DFT code (216 atoms): 15 s on one H100.", "HISS in our DFT code: both charges' relaxations, the points of both curves, and the searches for lower electronic states (216 atoms): 390 s on one H100.", "HISS relaxation of the perfect supercell, and band edges in the primitive cell, in our DFT code (216 atoms): 27 s on one H200.", "r²SCAN in our DFT code: both charges' relaxations, the points of both curves, and the searches for lower electronic states (216 atoms): 2,197 s on 32 vCPUs (Intel Xeon 6975P-C).", "r²SCAN relaxation of the perfect supercell, and band edges in the primitive cell, in our DFT code (216 atoms): 50 s on 32 vCPUs (AMD EPYC 9755)."]}